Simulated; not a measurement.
{"formula": "CsLiSO4", "space_group": "Pnma", "property": "relaxed structure and ground state", "method": {"name": "r²SCAN+D3", "program": "dft", "in_general": "The crystal is relaxed with density functional theory in a plane-wave PAW code, using r²SCAN+D3, with spin. That is r²SCAN, a meta-GGA functional, with the D3(BJ) correction for dispersion forces. DFT starts from a learned potential's guess (PET-MAD or PET-OMat) where that lies near the starting structure, and from the starting structure too where the guess goes far. A few collinear magnetic orders are tried wherever a moment survives, and the relaxation keeps the starting symmetry unless such an order lowers it. All this is at 0 K, for perfectly ordered crystals, without zero-point energy, spin–orbit coupling or a Hubbard U. D3 adds an attraction between pairs of atoms, whose strength goes by their elements and their numbers of neighbours. It is used with Becke–Johnson damping and without its three-body term. D4 has one, but its pair terms differ too, since they depend on charges and have other fitted numbers. In the binding between layers, chains or molecules, that difference outweighed the triples in about half of 38 crystals that we compared. For some elements the pairs' strength can change abruptly with the number of neighbours, which put steps of up to 75 meV per atom in the energies of their measured crystals as we scaled the cells. Such steps turned up with Cr, Mn, Fe, Co, Ni, Ge, Mo, Tc, Ru, Pd, In, Sn, W, Re, Tl and Pb, though seldom with some of them."}, "structure": {"cell": {"a": 8.53, "b": 5.426, "c": 9.537}, "sites": [["Cs", "4c", 0.0028, 0.25, 0.2209], ["Li", "4c", 0.3183, 0.25, 0.9177], ["S", "4c", 0.2112, 0.25, 0.5792], ["O", "4c", 0.0388, 0.25, 0.5751], ["O", "4c", 0.2655, 0.25, 0.7261], ["O", "8d", 0.2272, 0.528, 0.0073]], "relaxed_in": "r²SCAN+D3", "starting_structure": "a measured one from the Crystallography Open Database", "before_relaxation": {"space_group": "Pnma", "cell": {"a": 8.82, "b": 5.456, "c": 9.456}, "sites": [["Cs", "4c", 0.0015, 0.25, 0.2157], ["Li", "4c", 0.331, 0.25, 0.916], ["S", "4c", 0.204, 0.25, 0.5831], ["O", "4c", 0.0412, 0.25, 0.594], ["O", "4c", 0.2632, 0.25, 0.726], ["O", "8d", 0.2391, 0.5325, 0.0101]]}}, "values": {"volume_Å3_per_atom": 15.76, "density_g_per_cm3": 3.55, "formation_energy_eV_per_atom": -2.095, "band_gap_eV": 6.22, "least_direct_gap_eV": 6.22, "magnetic_order": "none"}, "measured": ["Measured at an unlisted temperature: a = 8.820 Å, b = 5.456 Å and c = 9.456 Å (Doklady Akademii Nauk SSSR 247, 1384, 1979; COD 1530212). The relaxed volume is 3.0% smaller. In the measured cell, the relaxed fractional coordinates put every atom within 0.18 Å of its measured place."], "notes_on_the_results": {"notes": ["Relaxed CsLiSO₄: space group Pnma, 28 atoms in the primitive cell, 15.76 Å³ per atom, 3.55 g/cm³", "Neighbours: Cs has 11 O at 3.17 to 3.58 Å [4 more O at 3.77 to 3.81 Å]. Li has 4 O (2 at 1.88 and 2 at 1.90 Å) [LiO₄ tetrahedron, angles 105 to 113°]. S has 4 O (1 at 1.47 and 3 at 1.48 Å). O1 has 1 S at 1.47 Å, 1 Li at 1.88 Å and 3 Cs (2 at 3.36 and 1 at 3.39 Å). O2 has 1 S at 1.48 Å, 1 Li at 1.88 Å and 4 Cs (2 at 3.36 and 2 at 3.58 Å). O3 has 1 S at 1.48 Å, 1 Li at 1.90 Å and 2 Cs at 3.17 and 3.18 Å. The shortest Cs–Li distance is 3.63 Å and Cs–S 3.78 Å.", "DFT ends in this structure both from the starting structure and from a learned potential's guess.", "Formation energy: −2.095 eV per atom, from bcc Cs (space group Im-3m), bcc Li (space group Im-3m), orthorhombic S₈ (space group Fddd) and O₂ molecules.", "Magnetism: no moments survive from a start with parallel spins.", "Band gap (r²SCAN+D3): 6.22 eV, direct, at Γ."]}, "run_times": {"this_calculation": ["The learned potential PET-MAD, first guess at the structure, which DFT may not use (28 atoms): 19 s on 4 vCPUs (Intel Xeon).", "r²SCAN+D3 single point, 2 runs (28 atoms, 24 k-points, spin-polarised): 80 to 82 s each on 4 vCPUs (Intel Xeon).", "r²SCAN+D3 single point (28 atoms, 90 k-points): 6 s on 16 vCPUs (AMD EPYC).", "r²SCAN+D3 relaxation, 2 runs (28 atoms): 18 s (24 k-points, 4 steps) and 26 s (16 k-points, 8 steps) on 16 vCPUs.", "r²SCAN+D3 single point with band energies (28 atoms, 24 k-points, bands at 35 k-points): 9 s on 16 vCPUs (Intel Xeon).", "r²SCAN+D3 single point with band energies (28 atoms, 24 k-points, bands at 4 k-points): 10 s on 4 vCPUs (AMD EPYC).", "s-dftd3, D3 dispersion energies at several volumes (28 atoms): 1 s on 4 vCPUs (AMD EPYC).", "Together these used 29 vCPU-minutes."]}}